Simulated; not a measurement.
{"material": "amorphous SiO₂/largely crystalline HfO₂ with an oxide layer of 50% Mo and 50% Yb", "family": "dipole layers between amorphous silica and largely crystalline hafnia", "design": {"dopant": "Yb", "codopant": "Mo", "share": 50}, "added_cations_1e14_per_cm2": {"Mo": 3.63, "Yb": 3.63}, "method": "Learned potentials made this structure. NEP89 quenched the two films, and PET-MAD relaxed them, and then, with every mass set to 25 u, melted the middle of the stack at 5000 K, held it at 3200 K for 4.5 ps, cooled it to 1400 K in 9 ps and then to 100 K, and relaxed it. r²SCAN in VASP at 420 eV (PAW, Γ point, dipole correction) then relaxed it for up to 12 steps, towards 0.12 eV/Å. Atoms tagged 0 stayed where the potentials put them, and those tagged 2 moved as one body. A threshold shift is the vacuum step of a blank, which is the same stack with a layer of HfO₂, less this stack's. The learned potential is poor for open 4f shells, so it melted Lu in place of Yb, and only the DFT relaxation tells the two apart. There Yb is trivalent, with its 4f electrons held in the core, so their levels are left out of the gap. Our DFT code has no PAW file of Eu, Gd or Yb with 4f in the core, so VASP calculated these cells. The undoped ones are our DFT code's.", "check_against_measurements": "This method missed its check: for six elements, differences between mean shifts were 0.32 V off, where 0.25 was allowed and predicting no change gives 0.44. That supports a large change's direction, and not its size. The other quantities are unchecked. No measured shift was compared for Mo. No measured shift was compared for Yb.", "limits": "There is no silicon channel, gate metal or fixed charge, and the layer was put at the interface by hand. The potentials have no explicit long-range electrostatics. PET-MAD's energies favour large dipoles more than r²SCAN's do, so it probably exaggerates differences between layers. The slab's free faces can set its gap. The melt's height is fixed by an assumed volume for each oxide, which the added thickness mostly repeats.", "note": "This is one small glass. Its step scatters from glass to glass by 0.6 to 1.2 V, depending on the layer, so only the mean of many is a prediction. A state's shares are of its weight inside VASP's PAW spheres, and another division would give other shares.", "zero_of_the_shifts": "The blank only adds HfO₂ to HfO₂, which should shift nothing, yet its vacuum step lies 0.26 ± 0.05 V from that of the stack with no layer, for an unknown cause. So the zero of these shifts is unsure by about that much, and those from the blank were mostly more negative than the measured ones. This layer's mean shift is negative from the blank and positive from the stack with no layer, so the calculation doesn't show which way it moves a threshold.", "threshold_shift_of_all_cells_V": {"mean": -0.118, "standard_error": 0.078, "cells": 128, "mean_from_the_stack_with_no_layer": 0.147}, "r2SCAN": {"vacuum_step_hafnia_less_silica_eV": -2.67, "slab_gap_eV": 1.474, "highest_filled_state_shares": {"O": 0.96, "Si": 0.01, "Hf": 0.0, "Yb": 0.03, "Mo": 0.0}, "lowest_empty_state_shares": {"O": 0.24, "Si": 0.0, "Hf": 0.04, "Yb": 0.01, "Mo": 0.7}, "threshold_shift_V": 0.671, "largest_force_left_eV_per_angstrom": 0.337, "dopants": {"Mo": {"effective_coordination_number": 4.42, "oxygen_bond_angstrom": 1.826, "share_of_its_oxygens_on_Si": 0.0, "share_of_its_oxygens_on_Hf": 0.79}, "Yb": {"effective_coordination_number": 4.57, "oxygen_bond_angstrom": 2.161, "share_of_its_oxygens_on_Si": 0.36, "share_of_its_oxygens_on_Hf": 0.55}}, "Si_O_Si_bridges": 44, "oxygens_on_one_Si": 8, "O_O_bonds": 0}, "HSE06_on_that_structure": {"slab_gap_eV": 2.624}, "structure_from_the_learned_potentials": {"cell_angstrom": [10.5, 10.5, 30.0], "elements": "O O O O Si O O Si O O O Si O O Si O O Si O O O O O O O O O O Si O Si O Si O O Si O Si O O O O Si O Si O O Si O O Si Si Si O O Si O O O O O Si Si O Si Si O Si Si Si O O O O O O O O O O O Hf Hf O Hf Hf O O O O O O O O O O O O O Hf O Hf O Hf O O O Hf O O O O Hf O O O O O Hf O Hf O Hf Hf Hf Hf Hf Hf Hf Hf O O O Hf Hf O O Hf O O O Hf O Hf O O O Yb O O O Mo O O O O O O Yb Mo O O O O Mo O O Mo Yb Yb", "tags": "10111101010011110011001101001001100010001001010101010111000000010100100111211111222121211122212122222212121112221111221211211111212212222222111211111111111111111111111111", "positions_angstrom": [[1.254, 1.941, 9.989], [8.316, 8.392, 5.482], [5.047, 4.288, 12.212], [1.566, 0.449, 12.062], [1.344, 2.087, 11.645], [8.648, 4.728, 12.233], [6.318, 6.711, 5.303], [0.637, 6.612, 15.327], [1.421, 1.264, 5.557], [6.222, 0.895, 10.275], [6.534, 1.057, 5.982], [5.37, 5.598, 5.995], [5.166, 8.941, 10.189], [4.37, 5.069, 9.61], [8.395, 8.942, 11.561], [10.412, 2.666, 12.132], [9.181, 1.003, 5.623], [1.27, 0.757, 8.854], [7.418, 10.071, 12.212], [7.898, 2.196, 11.766], [0.269, 9.429, 5.758], [5.67, 9.144, 5.79], [8.02, 7.431, 12.138], [3.315, 7.402, 9.234], [2.613, 5.385, 7.598], [6.718, 5.624, 10.69], [7.86, 4.992, 8.159], [8.038, 2.604, 7.34], [5.159, 5.33, 11.036], [3.978, 0.631, 5.758], [2.709, 4.539, 6.214], [9.186, 6.181, 10.1], [3.99, 7.922, 10.636], [3.137, 3.019, 6.511], [5.168, 0.045, 8.055], [8.206, 8.943, 8.382], [1.345, 9.865, 9.663], [0.126, 0.5, 6.141], [1.202, 4.577, 5.622], [2.591, 0.856, 7.927], [2.541, 2.798, 12.381], [9.595, 8.329, 7.804], [6.825, 8.054, 6.064], [4.534, 6.756, 11.565], [2.78, 1.459, 6.426], [3.637, 0.448, 10.348], [8.992, 4.563, 5.82], [8.133, 6.025, 11.35], [10.44, 6.802, 5.829], [5.611, 6.555, 16.361], [10.389, 5.257, 6.302], [2.358, 10.111, 10.908], [3.793, 6.082, 8.439], [9.901, 9.276, 11.885], [9.306, 3.61, 9.932], [6.766, 1.02, 11.822], [3.939, 5.173, 5.326], [8.042, 10.459, 7.817], [7.034, 8.044, 7.693], [0.086, 0.824, 7.753], [4.993, 6.322, 7.396], [9.786, 8.22, 6.188], [7.77, 4.099, 6.81], [8.116, 8.932, 9.957], [9.235, 4.966, 9.029], [5.057, 10.482, 9.668], [6.305, 4.276, 6.151], [5.329, 0.082, 6.432], [9.045, 3.29, 11.516], [7.97, 1.132, 6.705], [10.423, 5.112, 7.937], [2.834, 8.697, 11.504], [7.247, 3.794, 17.264], [4.404, 3.393, 21.038], [5.719, 7.13, 24.643], [9.736, 0.063, 21.02], [4.751, 8.488, 18.882], [9.933, 7.178, 21.125], [4.598, 0.143, 20.884], [5.396, 0.11, 17.264], [8.482, 1.878, 22.88], [1.762, 8.875, 24.269], [4.348, 0.127, 23.17], [7.063, 7.134, 21.036], [9.596, 3.629, 23.17], [6.039, 8.492, 17.245], [5.76, 5.373, 22.687], [1.916, 2.824, 19.806], [2.704, 10.085, 17.055], [4.704, 5.323, 19.361], [8.161, 7.125, 24.695], [2.909, 0.126, 24.693], [3.233, 5.377, 22.881], [7.927, 7.538, 17.031], [0.468, 7.128, 24.641], [2.578, 8.701, 20.23], [5.719, 3.626, 24.644], [0.511, 8.875, 22.684], [2.91, 3.626, 24.697], [1.761, 5.376, 24.269], [8.161, 0.126, 24.693], [7.014, 8.875, 24.27], [1.438, 0.308, 19.828], [1.762, 1.874, 24.269], [7.093, 0.2, 20.846], [0.51, 5.377, 22.683], [4.218, 1.455, 15.394], [0.588, 8.884, 20.445], [3.228, 6.884, 17.502], [3.232, 1.878, 22.88], [8.484, 8.876, 22.88], [8.481, 5.377, 22.879], [0.295, 5.503, 20.482], [4.654, 7.08, 21.04], [2.036, 5.724, 15.318], [8.586, 0.083, 17.159], [8.16, 3.628, 24.696], [5.76, 1.868, 22.687], [9.87, 7.234, 17.782], [0.509, 1.867, 22.685], [3.784, 5.508, 16.249], [7.143, 1.693, 15.44], [7.012, 1.874, 24.271], [5.946, 8.921, 20.586], [5.85, 1.841, 20.519], [3.176, 6.986, 19.409], [0.339, 1.788, 20.57], [5.744, 2.181, 16.824], [4.347, 3.628, 23.173], [8.261, 3.646, 18.987], [2.91, 7.126, 24.694], [5.76, 8.874, 22.686], [9.49, 1.958, 19.112], [9.598, 0.127, 23.168], [7.013, 5.376, 24.271], [3.232, 8.876, 22.88], [0.469, 3.628, 24.639], [4.348, 7.128, 23.17], [5.72, 0.127, 24.642], [0.469, 0.127, 24.641], [7.01, 1.795, 18.813], [8.426, 0.093, 19.261], [9.895, 3.689, 20.998], [9.598, 7.127, 23.168], [0.417, 7.36, 13.945], [9.784, 9.013, 18.895], [4.926, 3.826, 15.698], [4.332, 2.844, 13.449], [7.153, 5.677, 19.054], [3.128, 4.182, 17.733], [2.61, 9.884, 14.348], [8.865, 1.171, 15.788], [9.721, 2.536, 16.327], [0.987, 7.078, 19.213], [2.328, 5.23, 20.251], [9.806, 0.278, 14.581], [6.956, 3.784, 20.616], [5.586, 1.368, 12.825], [3.383, 10.395, 19.065], [3.741, 10.211, 15.632], [0.698, 7.798, 16.499], [9.65, 5.233, 18.776], [7.12, 9.07, 18.944], [9.751, 5.873, 15.962], [6.191, 5.661, 20.532], [4.97, 8.913, 15.462], [4.456, 2.177, 18.834], [3.38, 3.739, 19.442], [0.564, 9.362, 13.532], [7.523, 5.612, 16.179]]}, "structure_after_r2SCAN": {"cell_angstrom": [10.5, 10.5, 30.0], "elements": "O O O O Si O O Si O O O Si O O Si O O Si O O O O O O O O O O Si O Si O Si O O Si O Si O O O O Si O Si O O Si O O Si Si Si O O Si O O O O O Si Si O Si Si O Si Si Si O O O O O O O O O O O Hf Hf O Hf Hf O O O O O O O O O O O O O Hf O Hf O Hf O O O Hf O O O O Hf O O O O O Hf O Hf O Hf Hf Hf Hf Hf Hf Hf Hf O O O Hf Hf O O Hf O O O Hf O Hf O O O Yb O O O Mo O O O O O O Yb Mo O O O O Mo O O Mo Yb Yb", "tags": "10111101010011110011001101001001100010001001010101010111000000010100100111211111222121211122212122222212121112221111221211211111212212222222111211111111111111111111111111", "positions_angstrom": [[1.227, 1.932, 9.997], [8.316, 8.392, 5.482], [5.064, 4.272, 12.219], [1.605, 0.446, 12.039], [1.332, 2.073, 11.647], [8.65, 4.734, 12.286], [6.318, 6.711, 5.303], [1.03, 6.261, 14.873], [1.421, 1.264, 5.557], [6.352, 0.804, 10.232], [6.534, 1.057, 5.982], [5.37, 5.598, 5.995], [5.165, 8.921, 10.209], [4.378, 5.073, 9.617], [8.517, 8.9, 11.533], [10.397, 2.64, 12.164], [9.181, 1.003, 5.623], [1.27, 0.757, 8.854], [7.642, 10.095, 12.214], [7.872, 2.23, 11.802], [0.269, 9.429, 5.758], [5.67, 9.144, 5.79], [8.059, 7.426, 12.167], [3.311, 7.397, 9.243], [2.613, 5.385, 7.598], [6.715, 5.634, 10.736], [7.86, 4.992, 8.159], [8.038, 2.604, 7.34], [5.151, 5.327, 11.043], [3.978, 0.631, 5.758], [2.709, 4.539, 6.214], [9.186, 6.174, 10.114], [3.984, 7.904, 10.639], [3.137, 3.019, 6.511], [5.168, 0.045, 8.055], [8.206, 8.943, 8.382], [1.407, 9.865, 9.645], [0.126, 0.5, 6.141], [1.202, 4.577, 5.622], [2.591, 0.856, 7.927], [2.539, 2.809, 12.34], [9.595, 8.329, 7.804], [6.825, 8.054, 6.064], [4.504, 6.741, 11.592], [2.78, 1.459, 6.426], [3.718, 0.478, 10.351], [8.992, 4.563, 5.82], [8.143, 6.027, 11.359], [10.44, 6.802, 5.829], [6.043, 6.37, 15.987], [10.389, 5.257, 6.302], [2.423, 10.162, 10.867], [3.793, 6.082, 8.439], [10.061, 9.076, 11.761], [9.299, 3.626, 9.966], [6.852, 0.957, 11.783], [3.939, 5.173, 5.326], [8.042, 10.459, 7.817], [7.034, 8.044, 7.693], [0.086, 0.824, 7.753], [4.993, 6.322, 7.396], [9.786, 8.22, 6.188], [7.77, 4.099, 6.81], [8.127, 8.904, 9.961], [9.235, 4.966, 9.029], [5.119, 10.458, 9.658], [6.305, 4.276, 6.151], [5.329, 0.082, 6.432], [9.044, 3.291, 11.539], [7.97, 1.132, 6.705], [10.423, 5.112, 7.937], [2.818, 8.715, 11.491], [7.746, 3.665, 16.79], [4.789, 3.314, 20.611], [6.086, 6.988, 24.181], [10.092, -0.091, 20.561], [5.148, 8.314, 18.467], [10.316, 7.039, 20.672], [4.97, -0.002, 20.468], [5.773, -0.055, 16.92], [8.849, 1.736, 22.419], [2.129, 8.733, 23.808], [4.715, -0.015, 22.708], [7.382, 6.978, 20.615], [9.963, 3.486, 22.708], [6.468, 8.27, 16.826], [6.127, 5.231, 22.225], [2.262, 2.696, 19.407], [3.111, 9.72, 16.712], [5.066, 5.177, 18.892], [8.528, 6.982, 24.234], [3.276, -0.016, 24.232], [3.6, 5.235, 22.42], [8.349, 7.308, 16.563], [0.836, 6.986, 24.18], [2.937, 8.572, 19.778], [6.086, 3.484, 24.183], [0.878, 8.732, 22.222], [3.277, 3.484, 24.235], [2.128, 5.234, 23.807], [8.528, -0.016, 24.232], [7.381, 8.733, 23.809], [1.809, 0.188, 19.405], [2.129, 1.732, 23.808], [7.447, 0.066, 20.35], [0.877, 5.235, 22.221], [4.475, 1.323, 15.238], [0.954, 8.752, 19.975], [3.621, 6.722, 17.06], [3.6, 1.736, 22.419], [8.851, 8.734, 22.418], [8.848, 5.235, 22.418], [0.674, 5.369, 20.025], [4.991, 6.911, 20.602], [2.452, 5.424, 14.939], [8.843, -0.104, 16.734], [8.527, 3.486, 24.235], [6.127, 1.726, 22.226], [10.273, 7.061, 17.304], [0.876, 1.725, 22.224], [4.214, 5.35, 15.839], [7.5, 1.516, 14.994], [7.379, 1.732, 23.81], [6.326, 8.768, 20.138], [6.219, 1.713, 20.076], [3.542, 6.863, 18.955], [0.67, 1.644, 20.11], [6.163, 1.97, 16.426], [4.714, 3.485, 22.712], [8.632, 3.519, 18.558], [3.277, 6.984, 24.233], [6.128, 8.732, 22.225], [9.824, 1.798, 18.668], [9.965, -0.015, 22.706], [7.38, 5.234, 23.81], [3.6, 8.734, 22.418], [0.836, 3.486, 24.177], [4.715, 6.986, 22.709], [6.087, -0.015, 24.181], [0.836, -0.016, 24.18], [7.338, 1.7, 18.353], [8.791, -0.084, 18.79], [10.271, 3.554, 20.552], [9.965, 6.985, 22.706], [0.786, 6.893, 13.441], [10.176, 8.868, 18.415], [5.316, 3.651, 15.403], [4.374, 2.718, 13.336], [7.521, 5.463, 18.682], [3.472, 4.048, 17.316], [3.003, 9.698, 14.046], [9.219, 0.886, 15.297], [10.219, 2.176, 15.752], [1.363, 6.943, 18.757], [2.699, 5.112, 19.809], [10.124, -0.187, 14.236], [7.33, 3.598, 20.208], [5.589, 1.198, 12.72], [3.768, 10.259, 18.648], [4.15, 10.015, 15.316], [1.055, 7.568, 15.938], [10.029, 5.094, 18.357], [7.538, 8.843, 18.533], [10.172, 5.569, 15.585], [6.511, 5.487, 20.118], [5.442, 8.759, 15.091], [4.783, 2.017, 18.462], [3.73, 3.597, 19.003], [0.965, 8.935, 13.224], [7.943, 5.41, 15.589]]}, "run_times": ["melt and quench of 2 cells with the learned potential PET-MAD, 64 runs (170 atoms): 2,215 to 4,688 s each on 4 vCPUs (AMD EPYC, Intel Xeon).", "r²SCAN relaxation in VASP, 128 runs (170 atoms): 1,305 to 7,396 s each on 16 vCPUs (AMD EPYC, Intel Xeon).", "HSE06 single point in VASP, 4 runs (170 atoms): 1,923 to 3,424 s each on 16 vCPUs (AMD EPYC, Intel Xeon)."]}